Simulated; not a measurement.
{"formula": "BaAlGeH", "space_group": "P3m1", "property": "Bader charges", "method": {"name": "r²SCAN, with Bader's analysis of the density", "program": "our DFT code", "known_error": "In our tests on over 100 crystals, our DFT code's and VASP's mean charges of an element differed by 0.01 e in the median, and by about 0.3 e at most, in perchlorates, where our DFT code's match a calculation with all the electrons."}, "notes": ["A Bader charge is not an oxidation state: in a salt it's usually smaller, and in an alloy it also counts how the atoms share the space.", "Our own script averages the atoms' charges, and gives any maximum of the density on a bond between two like atoms of a non-metal or metalloid to those atoms."], "values": {"mean_charges_e": {"Ba": 1.3, "Al": 1.74, "Ge": -2.22, "H": -0.82}, "mean_basin_volumes_Å3": {"Ba": 27.0, "Al": 9.7, "Ge": 39.3, "H": 10.1}}, "structure": {"cell": {"a": 4.345, "c": 5.264}, "sites": [["Ba", "1a", 0, 0, 0], ["Al", "1b", "1/3", "2/3", 0.4603], ["Ge", "1c", "2/3", "1/3", 0.5478], ["H", "1b", "1/3", "2/3", 0.1334]], "relaxed_in": "r²SCAN", "starting_structure": "a measured one, of the deuterated compound, from the Crystallography Open Database"}, "ground_state": {"method": "r²SCAN", "program": "our DFT code", "energy_above_hull_meV_per_atom": 0, "magnetic_order": "none"}, "notes_on_the_results": {"notes": ["The remaining notes are on the crystal's structure and ground state.", "At its size, the gap in r²SCAN is typically 20 to 40% too narrow, by our tests, and can be under half the real one."]}, "run_times": {"this_property": ["Our DFT code, r²SCAN single point with Bader charges (4 atoms, 525 k-points): 6 s on 4 vCPUs (AMD EPYC)."]}}